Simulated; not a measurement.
{"formula": "Fe2O3", "space_group": "R-3c", "property": "core-level binding energy in X-ray photoemission", "of": {"line": "O 1s"}, "method": {"name": "HSE06 without the valence electrons' spin–orbit coupling, with a core electron taken out of one atom in a supercell of 80 atoms, and the valence electrons relaxed (ΔSCF)", "program": "dft", "known_error": "In our tests without moments, this calculation in HSE06 missed 25 measured lines of B to Ti by 0.45 eV on average, mostly on the low side."}, "notes": ["The spins were started in the crystal's antiferromagnetic order, but without its U.", "Counted from the valence band's top, an energy tells as much of that top as of the atom's charge, and a spectrum that is counted from the Fermi level would lie higher.", "The energies are the calculation's own, with no measured line to set their scale. In the supercell, the DFT code's search for a lower state of the electrons was off. Satellites, vibrations and surfaces are left out.", "The remaining notes are on the crystal's structure and ground state.", "In our tests on oxides, the gap in r²SCAN with a U missed measured ones by 0.5 eV on average, and was about as often too wide as too narrow.", "r²SCAN+U can choose the wrong magnetic order, or give one to a crystal that really has none."], "values": {"binding_energy_from_the_valence_band_top_eV": 526.85, "counted_from": "the valence band's top"}, "structure": {"cell": {"a": 5.048, "c": 13.785}, "sites": [["Fe", "12c", 0, 0, 0.145], ["O", "18e", 0.3055, 0, 0.25]], "relaxed_in": "r²SCAN+U (U = 2.5 eV on Fe)", "starting_structure": "a measured one from the Crystallography Open Database"}, "ground_state": {"method": "r²SCAN+U", "program": "dft", "energy_above_hull_meV_per_atom": 0, "magnetic_order": "antiferromagnetic"}, "notes_on_the_results": {"notes": ["The same calculation in plain r²SCAN gives 528.50 eV. Part of that difference is the core's own, and alike in all of the element's crystals.", "The hole leaves the supercell charged. The DFT code adds 0.25 eV for its periodic images, with the electrons' permittivity of 8.1 to 9.3 that it gives in PBEsol+U.", "The energies include +0.11 eV, by which a finer search of the k-points moves their zero in the ground state's own functional."]}, "run_times": {"this_property": ["HSE06 single point (10 atoms, 72 k-points, spin-polarised): 13 s on 16 vCPUs (AMD EPYC).", "PBEsol+U DFPT permittivity and Born charges with their ground state (10 atoms, 6×6×6 k-mesh, 6×6×6 k-mesh for the field's response in a reduced basis, spin-polarised): 2.4 min on 16 vCPUs (AMD EPYC).", "pydefect, image-charge correction: 3 s on 4 vCPUs (AMD EPYC).", "HSE06 ΔSCF core-level binding energy from a ground state and a core-hole run (80 atoms, 9 k-points, spin-polarised): 72 min on 32 vCPUs (AMD EPYC).", "r²SCAN+U single point (10 atoms, 72 k-points, spin-polarised): 7 s on 4 vCPUs (AMD EPYC).", "r²SCAN single point (10 atoms, 72 k-points, spin-polarised): 7 s on 4 vCPUs (AMD EPYC).", "r²SCAN ΔSCF core-level binding energy from a ground state and a core-hole run (80 atoms, 9 k-points, spin-polarised): 3.4 min on 16 vCPUs (AMD EPYC).", "Together these used 40 vCPU-hours."]}}